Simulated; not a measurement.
{"material": "amorphous Si₃N₄", "defect": "Pt in place of Si", "method": "These results are calculated by density functional theory, in the hybrid HSE06 unless a key names another functional. The film is modelled by 6 periodic cells, with no surface, which were chosen from 32 for a low energy, a wide gap and few dangling bonds. First learned NEP potentials quenched them from the melt at about 20 K/ps and a chosen density, with springs against gas molecules, and the learned PET-MAD-S 1.6 annealed those. r²SCAN then aged each by keeping whichever of over 100 local disturbances lowered it, and r²SCAN+rVV10 relaxed it to zero stress. Plain r²SCAN then relaxed its atoms once more. Each site is a random Si atom of a cell. The film only relaxes about the defect, and isn't melted or annealed with it, so an impurity that was there during growth may be bonded otherwise. Our plane-wave PAW DFT code relaxed each charge at fixed volume and spin, first in r²SCAN (500 eV) from distorted starts and from the neighbouring charges' structures, and then in HSE06 (450 eV) from the best of those, at Γ. Spin–orbit coupling and zero-point motion are left out. Charged cells have Kumagai and Oba's correction, and vertical levels that of Gake et al., both in our own code, with the film's dielectric constants from perturbation theory in r²SCAN, at Γ in one to three of its cells.", "known_error": "In our tests, mostly on vacancies, H and main-group guests in oxides and nitrides, a site's thermodynamic level in HSE06 moved by 0.05 eV in VASP at the same structures (root mean square), by 0.2 in a cell four times as large, and by 0.2 with 60% more starts, which moved a mean of six sites by 0.1. Most hardly moved, and a few by 1 eV or more. Those starts moved HSE06's vertical levels by 0.4 eV, and formation energies in both HSE06 and r²SCAN by 0.2, apart from two sites in Si₃N₄. Where we compared them, HSE06's gaps of such cells lay from about 1.5 eV under measured ones (SiO₂ and AlN) to about 1 over (Nb₂O₅), so whether a level near an edge is in a real film's gap isn't settled.", "check_against_measurements": "We found no measured level of an identified defect in an amorphous nitride. In HSE06, eleven vertical levels in amorphous oxides were 0.9 eV from measured absorption, photoemission and detrapping energies (root mean square), which misses our bar of 0.6, though an absorption also has the attraction that these leave out. The error in a change was 1.2 eV, against 2.1 for predicting none. HSE06's thermodynamic levels in two silicate glasses failed against redox potentials in melts: under 80% of pairs were in order, and changes were worse than predicting none. A melt compensates each charge and these cells don't, and the errors follow the defect's charge, by about 1 eV for each unit.", "definitions": "A level is the Fermi level at which two relaxed charges are equal in energy, whatever barrier lies between them. A vertical level keeps the atoms of its first charge, and has no attraction between electron and hole. Each method's edges are its own highest filled and lowest empty levels of the same cell with nothing added. They can be tail states, and they and the film's own traps can lie on the miscoordinated atoms that a fast quench leaves. U is the level at which a charge gains an electron less that at which it loses one. It is given only at sites where every carrier is on or beside the defect, and the spin on the Pt changes in both steps with no bond between anions made or broken, so its mean needn't be the difference of the mean levels. A carrier counts as spread if under about half of it lies in a sphere of 15 atoms' volume. So small a cell can't hold a shallow, hydrogen-like state. A state with no unpaired electron is spin-restricted. Each method has its own state of each charge, which is the lowest that it found, except that one with a spread carrier has to be 0.7 eV lower to count, and one with a carrier trapped elsewhere 0.5 eV. Charges that weren't tried can be lower, as the film itself can trap further carriers. A bond is any contact within 0.45 Å of the covalent radii's sum that no third atom bridges at over 80°. Formation energies have the Fermi level at the method's own valence edge, and exchange atoms with fcc Pt and Si. They leave out what the glass itself gained, where undoing the defect shows a gain. If the Pt held all the change, its formal valence would be the charge plus 4. An atom's spin or share is that in its Voronoi cell.", "charges_tried": ["+1", "0", "−1", "−2", "−3"], "charges_left_out_as_too_large_for_the_cell": ["−4"], "site": "6 of 6", "place_angstrom": [1.24, 7.14, 8.8], "bonds_of_the_Si_that_was_there_in_r2scan": "N at 1.69, N at 1.75, N at 1.75, N at 1.75 Å", "the_host_cells_atoms_by_number_of_bonds_in_r2scan": {"N": {"2": 1, "3": 60, "4": 3}, "Si": {"4": 46, "5": 2}}, "structure_before_relaxing_made_from_the_r2scan_host": {"lattice_angstrom": [[10.866, -0.088, 0.295], [-0.088, 10.494, 0.04], [0.295, 0.04, 10.724]], "positions_angstrom": {"N1": [0.56, 8.47, 8.02], "N2": [6.77, 1.31, 4.65], "N3": [5.46, 4.02, 6.15], "N4": [11.08, 0.32, 6.67], "N5": [6.6, 5.44, 7.87], "N6": [0.58, 2.93, 6.94], "N7": [1.44, 10.17, 0.39], "N8": [7.88, 6.0, 10.3], "N9": [8.5, 2.17, 2.71], "N10": [9.16, 0.1, 4.57], "N11": [7.4, 5.54, 5.11], "N12": [8.8, 4.0, 6.97], "N13": [10.14, 1.67, 0.5], "N14": [2.56, 9.46, 6.2], "N15": [0.53, 8.18, 5.36], "N16": [10.78, 8.97, 2.85], "N17": [2.85, 3.93, 5.92], "N18": [7.27, 5.29, 2.46], "N19": [3.77, 9.6, 8.88], "N20": [6.74, 8.08, 8.52], "N21": [9.9, 2.83, 4.82], "N22": [2.49, 5.02, 10.79], "N23": [3.82, 8.86, 0.98], "N24": [2.73, 0.16, 2.77], "N25": [8.17, 10.1, 2.03], "N26": [4.64, 6.51, 2.17], "N27": [5.17, 9.72, 3.69], "N28": [9.37, 2.07, 8.68], "N29": [5.74, 4.02, 1.01], "N30": [5.74, 1.39, 2.04], "N31": [5.2, 10.49, 7.02], "N32": [3.22, 2.82, 1.86], "N33": [2.08, 2.42, 10.16], "N34": [2.97, 1.57, 7.5], "N35": [4.16, 4.04, 8.75], "N36": [0.48, 3.46, 2.01], "N37": [10.99, 0.88, 2.86], "N38": [0.36, 0.39, 8.91], "N39": [8.87, 3.8, 0.54], "N40": [10.94, 6.4, 10.22], "N41": [3.0, 8.14, 3.52], "N42": [2.31, 6.0, 8.01], "N43": [2.71, 6.46, 5.18], "N44": [4.73, 4.79, 3.91], "N45": [5.19, 7.09, 4.96], "N46": [8.89, 6.88, 6.83], "N47": [2.33, 7.55, 10.11], "N48": [9.02, 7.32, 1.6], "N49": [9.65, 6.61, 4.09], "N50": [7.03, 9.1, 5.88], "N51": [7.68, 1.71, 10.8], "N52": [6.64, 2.66, 8.36], "N53": [9.05, 9.47, 7.54], "N54": [0.88, 6.53, 1.98], "N55": [0.31, 5.39, 5.89], "N56": [9.08, 8.6, 9.98], "N57": [6.46, 8.27, 0.68], "N58": [6.57, 10.36, 9.38], "N59": [4.82, 1.87, 10.21], "N60": [4.96, 6.52, 9.99], "N61": [7.26, 7.85, 3.43], "N62": [4.25, 1.96, 4.33], "N63": [1.7, 2.18, 4.42], "N64": [8.2, 1.24, 6.52], "Si65": [0.89, 9.34, 6.56], "Si66": [2.95, 9.13, 10.43], "Si67": [10.32, 6.74, 5.67], "Si68": [1.88, 3.47, 0.88], "Si69": [6.73, 0.32, 6.06], "Si70": [2.07, 5.41, 6.33], "Si71": [3.76, 9.37, 2.68], "Si72": [5.75, 5.49, 5.22], "Si73": [10.85, 1.45, 8.01], "Si74": [4.27, 3.53, 5.05], "Si75": [6.41, 1.53, 9.67], "Si76": [9.79, 2.87, 1.7], "Si77": [5.62, 3.99, 7.84], "Si78": [1.17, 6.35, 0.41], "Si79": [3.48, 2.45, 9.13], "Si80": [1.11, 10.22, 2.11], "Si81": [9.62, 10.22, 3.07], "Si82": [3.46, 5.54, 9.41], "Si83": [9.39, 6.96, 10.65], "Si84": [5.44, 9.52, 8.44], "Si85": [6.53, 6.42, 9.26], "Si86": [8.01, 6.3, 3.68], "Si87": [8.48, 1.75, 4.43], "Si88": [5.54, 5.07, 2.37], "Si89": [2.92, 1.78, 3.28], "Si90": [7.44, 4.7, 0.83], "Si91": [7.69, 8.43, 1.91], "Si92": [6.12, 8.46, 4.52], "Si93": [4.84, 7.47, 0.77], "Si94": [11.19, 2.34, 3.77], "Si95": [7.95, 5.44, 6.74], "Si96": [9.18, 2.37, 10.31], "Si97": [10.43, 7.3, 2.68], "Si98": [4.79, 2.54, 1.08], "Si99": [10.35, 3.78, 6.24], "Si100": [3.87, 6.66, 3.83], "Si101": [8.17, 2.56, 7.61], "Si102": [7.41, 8.99, 9.97], "Si103": [7.93, 8.29, 7.11], "Si104": [7.45, 1.14, 1.7], "Si105": [10.16, 9.35, 8.9], "Si106": [2.25, 8.09, 5.03], "Si107": [3.48, 10.44, 7.3], "Si108": [5.49, 0.96, 3.66], "Si109": [2.04, 2.47, 6.17], "Si110": [0.99, 1.05, 10.33], "Si111": [9.46, 0.06, 6.2], "Pt112": [1.24, 7.14, 8.8]}}, "gap_in_hse06_ev": 3.91, "gap_in_r2scan_ev": 3.02, "levels": [{"charges": "+1/0", "above_valence_edge_in_hse06_ev": 0.07, "below_conduction_edge_in_hse06_ev": 3.84, "above_valence_edge_in_r2scan_ev": -0.25}, {"charges": "0/−1", "above_valence_edge_in_hse06_ev": 1.68, "below_conduction_edge_in_hse06_ev": 2.23, "above_valence_edge_in_r2scan_ev": 1.14}, {"charges": "−1/−2", "above_valence_edge_in_hse06_ev": 2.13, "below_conduction_edge_in_hse06_ev": 1.78, "above_valence_edge_in_r2scan_ev": 1.61}, {"charges": "−2/−3", "above_valence_edge_in_hse06_ev": 3.51, "below_conduction_edge_in_hse06_ev": 0.4, "above_valence_edge_in_r2scan_ev": 2.83}], "vertical_levels": [{"from_charge": "+1", "to_charge": "0", "above_valence_edge_in_hse06_ev": 0.73, "below_conduction_edge_in_hse06_ev": 3.19}, {"from_charge": "0", "to_charge": "−1", "above_valence_edge_in_hse06_ev": 2.48, "below_conduction_edge_in_hse06_ev": 1.43}, {"from_charge": "−1", "to_charge": "0", "above_valence_edge_in_hse06_ev": 0.88, "below_conduction_edge_in_hse06_ev": 3.03}, {"from_charge": "−1", "to_charge": "−2", "above_valence_edge_in_hse06_ev": 3.44, "below_conduction_edge_in_hse06_ev": 0.47}, {"from_charge": "−2", "to_charge": "−1", "above_valence_edge_in_hse06_ev": 1.11, "below_conduction_edge_in_hse06_ev": 2.8}, {"from_charge": "−2", "to_charge": "−3", "above_valence_edge_in_hse06_ev": 4.32, "below_conduction_edge_in_hse06_ev": -0.41, "notes_on_hse06": ["Here it lies within the conduction band."]}, {"from_charge": "−3", "to_charge": "−2", "above_valence_edge_in_hse06_ev": 2.65, "below_conduction_edge_in_hse06_ev": 1.27}], "u_by_charge_in_hse06_ev": {"0": 1.61, "−1": 0.45, "−2": 1.38}, "states_in_hse06": [{"charge": "+1", "unpaired_electrons": 1, "carriers": "on or beside the defect", "lowest_of_the_charges_tried_at_fermi_levels": "below 0.07 eV", "formation_energy_in_r2scan_ev": 7.63, "correction_included_in_hse06_ev": 0.4, "bonds_of_the_added_Pt": "N at 1.86, N at 1.90, N at 2.00, N at 2.04 Å", "atoms_with_most_spin": [{"atom": "N1", "spin": 0.5, "from_the_added_atom_angstrom": 1.9, "bonds": "Si at 1.68, Si at 1.76, Pt at 1.90 Å"}, {"atom": "Pt112", "spin": 0.21}], "other_minima": [{"uncorrected_energy_over_this_in_hse06_ev": 0.39, "unpaired_electrons": 3, "carriers": "some trapped elsewhere in the film"}, {"uncorrected_energy_over_this_in_hse06_ev": 0.76, "unpaired_electrons": 3}], "unpaired_electrons_tried_in_either_method": [1, 3, 5], "starts": {"HSE06": 6, "r²SCAN": 19}, "largest_force_ev_per_angstrom": 0.025, "relaxed_positions_of_atoms_that_moved_over_0.15_angstrom": {"N1": [0.38, 8.62, 8.05], "N42": [2.61, 5.81, 7.92], "N47": [2.42, 7.41, 9.97], "Si105": [10.02, 9.5, 8.97], "Pt112": [1.21, 6.95, 8.4]}}, {"charge": "0", "unpaired_electrons": 0, "carriers": "on or beside the defect", "lowest_of_the_charges_tried_at_fermi_levels": "above 0.07 eV and below 1.68 eV", "formation_energy_in_r2scan_ev": 7.38, "bonds_of_the_added_Pt": "N at 1.88, N at 1.95, N at 2.02, N at 2.02 Å", "other_minima": [{"uncorrected_energy_over_this_in_hse06_ev": 0.62, "unpaired_electrons": 2}], "unpaired_electrons_tried_in_either_method": [0, 2, 4], "starts": {"HSE06": 3, "r²SCAN": 16}, "largest_force_ev_per_angstrom": 0.034, "relaxed_positions_of_atoms_that_moved_over_0.15_angstrom": {"N1": [0.56, 8.66, 8.17], "N17": [2.85, 3.85, 5.78], "N42": [2.69, 5.82, 7.82], "N47": [2.41, 7.36, 9.92], "Si70": [2.15, 5.33, 6.21], "Si78": [1.09, 6.31, 0.29], "Pt112": [1.2, 6.83, 8.39]}}, {"charge": "−1", "unpaired_electrons": 1, "carriers": "on or beside the defect", "lowest_of_the_charges_tried_at_fermi_levels": "above 1.68 eV and below 2.13 eV", "formation_energy_in_r2scan_ev": 8.51, "correction_included_in_hse06_ev": 0.02, "bonds_of_the_added_Pt": "N at 1.92, N at 1.96, N at 2.03, N at 2.24 Å", "atoms_with_most_spin": [{"atom": "Pt112", "spin": 0.51}, {"atom": "N47", "spin": 0.29, "from_the_added_atom_angstrom": 2.2, "bonds": "Si at 1.75, Si at 1.77, Si at 2.06, Pt at 2.24 Å"}], "other_minima": [{"uncorrected_energy_over_this_in_hse06_ev": 0.72, "unpaired_electrons": 3}], "unpaired_electrons_tried_in_either_method": [1, 3], "starts": {"HSE06": 2, "r²SCAN": 19}, "largest_force_ev_per_angstrom": 0.025, "relaxed_positions_of_atoms_that_moved_over_0.15_angstrom": {"N1": [0.57, 8.63, 8.16], "N42": [2.74, 5.85, 7.79], "N47": [2.51, 7.37, 10.07], "Pt112": [1.17, 6.77, 8.38]}}, {"charge": "−2", "unpaired_electrons": 0, "carriers": "on or beside the defect", "lowest_of_the_charges_tried_at_fermi_levels": "above 2.13 eV and below 3.51 eV", "formation_energy_in_r2scan_ev": 10.12, "correction_included_in_hse06_ev": 0.39, "bonds_of_the_added_Pt": "N at 1.93, N at 1.96, N at 2.02 Å", "other_minima": [{"uncorrected_energy_over_this_in_hse06_ev": 0.42, "unpaired_electrons": 2}], "unpaired_electrons_tried_in_either_method": [0, 2], "starts": {"HSE06": 2, "r²SCAN": 23}, "largest_force_ev_per_angstrom": 0.007, "relaxed_positions_of_atoms_that_moved_over_0.15_angstrom": {"N1": [0.69, 8.63, 8.21], "N23": [3.94, 9.01, 0.99], "N26": [4.33, 6.39, 2.09], "N35": [4.21, 3.9, 8.75], "N40": [10.9, 6.55, 10.31], "N42": [2.74, 5.79, 7.76], "N43": [2.63, 6.44, 5.05], "N47": [2.7, 7.54, 10.63], "N54": [0.77, 6.38, 1.92], "N55": [0.31, 5.33, 5.76], "N60": [4.9, 6.38, 9.94], "Si82": [3.49, 5.39, 9.31], "Si93": [4.0, 7.26, 0.63], "Pt112": [1.17, 6.74, 8.34]}}, {"charge": "−3", "unpaired_electrons": 1, "carriers": "on or beside the defect", "lowest_of_the_charges_tried_at_fermi_levels": "above 3.51 eV", "formation_energy_in_r2scan_ev": 12.95, "correction_included_in_hse06_ev": 1.25, "bonds_of_the_added_Pt": "N at 1.98, N at 2.06, N at 2.15 Å", "atoms_with_most_spin": [{"atom": "Pt112", "spin": 0.57}, {"atom": "N42", "spin": 0.19, "from_the_added_atom_angstrom": 2.0, "bonds": "Si at 1.71, Si at 1.75, Pt at 1.98 Å"}], "other_minima": [{"uncorrected_energy_over_this_in_hse06_ev": 0.19, "unpaired_electrons": 1}], "unpaired_electrons_tried_in_either_method": [1, 3], "starts": {"HSE06": 2, "r²SCAN": 24}, "largest_force_ev_per_angstrom": 0.009, "relaxed_positions_of_atoms_that_moved_over_0.15_angstrom": {"N1": [0.67, 8.61, 8.12], "N23": [3.93, 9.0, 0.99], "N26": [4.33, 6.38, 2.11], "N35": [4.24, 3.87, 8.8], "N42": [2.98, 5.85, 7.77], "N43": [2.62, 6.46, 5.05], "N47": [2.69, 7.52, 10.61], "N54": [0.79, 6.4, 1.91], "N55": [0.29, 5.33, 5.7], "N57": [6.52, 8.43, 0.69], "N60": [4.93, 6.37, 9.99], "Si82": [3.52, 5.39, 9.33], "Si93": [3.98, 7.25, 0.64], "Pt112": [1.22, 6.63, 8.22]}}]}